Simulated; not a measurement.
{"formula": "La2NiC4", "space_group": "Ibam", "property": "optical response and colour of a metal", "method": {"name": "r²SCAN", "program": "dft", "known_error": "In our tests on 21 metals, its reflectance near 633 nm missed the measured one by 4 percentage points in the median, but by 19 to 28 in copper, TiN and AuAl₂, and in an earlier test by 38 in VN."}, "notes": ["The spectrum is that of independent particles, without local fields or spin–orbit coupling. The free electrons' damping isn't calculated, but taken as 0.1 eV. The transitions between bands are smeared by 0.1 eV, and their lifetimes, which would smooth peaks and dips, are left out.", "A reflectance is a flat surface's at normal incidence, and the colour is that of its mirror reflection in daylight. They and ε are means over polarisations. The film is free-standing and has that mean ε, and the sunlight is AM1.5G. The sphere is far smaller than the wavelength, and a value for a range is a mean over photon energy.", "r²SCAN misplaces the f levels of La, so the transitions from or to them are unreliable.", "The lowest plasmon is taken as the first energy at which ε₁ rises through zero with an ε₂ under 2, or under 5 if that zero is sharp. The strongest peak of energy loss can lie far higher. Over 8 eV ε₁ often grazes zero, so the plasmon can be many eV wide, and another zero could have counted. Its energy hasn't been tested against measurement."], "values": {"unscreened_plasma_energy_of_free_electrons_eV": 2.58, "least_unscreened_plasma_energy_over_polarisations_eV": 2.04, "polarisation_of_plasmon_and_onset": "along a", "lowest_plasmon_eV": 13.5, "interband_onset_eV": null, "reflectance_percent": {"450 nm": 37, "550 nm": 43, "633 nm": 41, "650 nm": 41}, "permittivity_at_633_nm": {"ε1": 4.0, "ε2": 12}, "interband_ε2": {"0.5 eV": 31, "0.75 eV": 22, "1 eV": 19, "1.25 eV": 18, "1.5 eV": 9.9, "2 eV": 12, "3 eV": 6.8, "5 eV": 4.6}, "colour_CIELAB": {"L*": 71, "a*": -4, "b*": 6, "C*": 7}, "sunlight_absorbed_by_an_opaque_piece_percent": 56, "daylight_through_a_10_nm_film_percent": 37, "width_of_hyperbolic_range_eV": 0.0, "absorption_of_a_small_sphere_in_water_um2_per_um3": {"400 to 700 nm": 21, "700 to 1350 nm": 8.3}, "mean_interband_ε2_from_800_to_2500_nm": 19}, "structure": {"cell": {"a": 7.441, "b": 10.733, "c": 5.349}, "sites": [["La", "8j", 0.1799, 0.3572, 0], ["Ni", "4a", 0, 0, 0.25], ["C", "8j", 0.1643, 0.619, 0], ["C", "8j", 0.1657, 0.0812, 0]], "relaxed_in": "r²SCAN", "starting_structure": "a calculated one from the Alexandria database"}, "ground_state": {"method": "r²SCAN", "program": "dft", "energy_above_hull_meV_per_atom": 68, "magnetic_order": "none"}, "notes_on_the_results": {"notes": ["The free electrons' plasma energy is 2.58 eV (3.1 along a, 2.5 along b and 2.0 along c). The plasmon is given for light polarised along a, where the crystal conducts best. That polarisation's ε₁ first rises through zero at 0.67 eV, but with an ε₂ of 37 that is too damped to count as a plasmon. The lowest zero that is sharp, or has little loss, is the plasmon at 13.50 eV.", "For light polarised along a, the ε₂ of the transitions between bands is already over 1 at 0.3 eV, the lowest energy that is looked at, so no onset is given. A clear window, in which it stays under 1 just above the plasmon, is looked for only where the plasmon lies under 5 eV.", "At 633 nm, by axis, ε is −0.65 + 14i along a, 5.5 + 8.4i along b and 7.1 + 13i along c. Depending on the polarisation, it reflects 49% along a, 33% along b and 41% along c, a contrast of 16 points.", "The absorption of a small sphere of it in water has no strong, clear peak between 0.5 and 5 eV, but rises to 46 μm² per μm³ by 5 eV. The sphere's plasmon needs ε₁ near −3.5 and a small ε₂.", "From 1.80 eV to 2.99 eV, ε₁ is negative for one polarisation and positive for another, and that is the widest of several such stretches. But to count as hyperbolic it has to be larger in size than ε₂ in both, and no such range is 0.05 eV wide. Within that stretch it comes nearest at 2.72 eV, where ε is −2.2 + 9.0i along a, 1.7 + 6.4i along b and 1.1 + 8.3i along c."]}, "run_times": {"this_property": ["r²SCAN single point with independent-particle optics (14 atoms, 256 k-points, 128-point k-mesh for the optics, 180 bands, k·p interpolation between the k-points): 59 s on 4 vCPUs (AMD EPYC)."]}}